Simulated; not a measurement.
{"formula": "Sr5P8", "space_group": "C2/m", "property": "point defect", "of": {"defect": "S on P's site", "site": ["P", "4i", 0.2891, 0, 0.7391]}, "method": {"name": "r²SCAN+rVV10 supercell at one k-point, searched from several starting structures in PBEsol, corrected for its size, and set against HSE06's band edges", "program": "VASP 6.6.1, with our DFT code for the band edges and the permittivity, and pydefect 0.10.1 for the correction"}, "notes": ["Charges from +1 to −1 were calculated, in a supercell of 52 atoms whose images lie 11.4 Å apart. There, at one mean-value k-point, away from Γ, VASP relaxed 13 defect structures with PBEsol, and then, with r²SCAN+rVV10, the best at each charge that the defect held. A relaxation stops, often at its first step in the second functional, once it is predicted to gain under 4 meV more in the first or 8 meV in the second, and that gain is counted. One that runs out of steps may have up to 50 meV left. The size correction (after Kumagai and Oba) uses a static permittivity of 14 to 23 by axis. Of three sites it is on the one that is lowest at a charge of +1, by 0.06 and 2.69 eV in PBEsol. Its other charges were started only there, and on another site its levels may differ.", "Only the nearest neighbours are listed, so longer bonds may be left out.", "The remaining notes are on the crystal's structure and ground state.", "The gap in r²SCAN+rVV10 is typically 20 to 30% too narrow, by our tests."], "caution": "Some of these results are doubtful; see the notes after them.", "structure": {"cell": {"a": 7.219, "b": 12.406, "c": 7.826, "beta": 108.19}, "sites": [["Sr", "2a", 0, 0, 0], ["Sr", "4g", 0, 0.3234, 0], ["Sr", "4h", 0, 0.1651, 0.5], ["P", "4i", 0.2891, 0, 0.7391], ["P", "4i", 0.4481, 0, 0.3393], ["P", "8j", 0.2245, 0.3527, 0.7352]], "relaxed_in": "r²SCAN+rVV10", "starting_structure": "a calculated one, made by putting other elements into a structure from the Materials Project or the Crystallography Open Database and relaxing it with the learned potential PET-OMat"}, "values": {"host_band_gap_eV": 1.87, "stable_charges": null, "transition_levels": [{"charges": "+1/0", "above_valence_band_eV": null, "below_conduction_band_eV": null}, {"charges": "0/-1", "above_valence_band_eV": null, "below_conduction_band_eV": null}], "formation_energy_with_fermi_level_at_valence_band_top_eV": {"+1": 0.23, "0": null, "-1": 2.54}, "formation_energy_with_fermi_level_in_mid_gap_eV": null, "growth_for_these_energies": {"favours_the_defect": "most", "chemical_potentials_from_elements_at_0_K_eV": {"S": -2.66, "P": -0.29}, "in_equilibrium_with": ["solid Sr₃P₄ from the Materials Project", "solid SrP₃ from the Materials Project", "solid SrS from the Materials Project"]}, "unpaired_electrons": {"+1": 0, "0": 1, "-1": 0}}, "ground_state": {"method": "r²SCAN+rVV10", "program": "our DFT code", "energy_above_hull_meV_per_atom": 5, "magnetic_order": "none"}, "notes_on_the_results": {"notes": ["Aligned by the mean electrostatic potential, HSE06's valence-band top lies 0.32 eV below r²SCAN+rVV10's, and its conduction-band bottom 0.14 eV above r²SCAN+rVV10's, whose gap is 1.41 eV with the supercell's settings. Unless it is said below, a deep level stays put while those edges move, so its depth changes by that edge's shift.", "At a charge of +1, it has 1 P at 2.19 Å, where P had 1 P at 2.17 Å. At a charge of −1, it has 5 Sr at 2.91 to 2.95 Å, where P had 1 P at 2.17 Å and 4 Sr at 3.06 to 3.10 Å (of which 1 P is now 4.07 Å away), and lies 0.5 Å off the site, and one P atom has moved 1.4 Å away from the defect's site. At a charge of 0 the defect has the localised electron. 31% of its orbital is on one P, with 16% on one S and 28% in all on three more P nearby. The first P's 3 bonds to P, of 2.14 to 2.36 Å, shorten by between 0.00 and 0.03 Å, and its bond to S, of 2.19 Å, lengthens by 0.85 Å. The P moves 0.27 Å relative to those neighbours. A bond breaks between one P and one S, which part from 2.19 to 3.04 Å.", "These energies put the crystal 5 meV per atom above its competing phases of other formulas, which is within the functional's error, so it is taken as level with them, which narrows the chemical potentials' range or fixes them.", "The following capture's numbers are only for information, and aren't settled, since the energy of one of its two charges isn't. At a charge of 0 the defect can capture a hole from the valence-band top, which frees 1.08 eV. The atoms then move, by 5.2 amu^½ Å in mass-weighted distance, and give 0.68 eV to phonons, so the emission peaks at 0.39 eV. Of that relaxation, 0.08 eV is the correction for the cell's size, mostly for the ions' polarisation beyond it. The motion and its forces are only those within the cell. By the forces that set off that motion, the phonons' mean energy is 21 meV, and so the Huang–Rhys factor is 33. That makes the band 0.28 eV wide at half its height in the cold, and 0.45 eV at 300 K. The two states' parabolas cross 0.06 eV up, which is the classical barrier to capture without light. Any error in HSE06's gap passes into these energies.", "At a charge of 0 the electron is loosely trapped. In our tests such ones came out up to 1.1 eV deeper than in HSE06, so that charge's energy and levels aren't settled. That charge may be the lowest in mid-gap, so the energy there isn't settled.", "These numbers aren't settled, and are only for information. The charges that came out stable are +1, 0 and −1. With the Fermi level at the valence-band top, the formation energy came out at 1.30 eV at a charge of 0. A localised carrier's energy is from an orbital of the distorted cell without it, and moves with its band edge from r²SCAN to HSE06. Counted from the valence-band top, the runs put the level (+1/0) at 1.08 eV and the level (0/−1) at 1.24 eV. In mid-gap the formation energy came out at 1.16 eV."], "on_the_method": {"known_error": "Twenty donors' levels were 0.15 eV from measured ones on average, but the seven deeper than 0.1 eV were 0.4 off and the worst 1.4; formation energies were 0.5 eV off for Schottky and Frenkel pairs, nearly all in halides, and a like calculation of neutral oxygen vacancies was 0.8 eV off."}}, "run_times": {"this_property": ["Our DFT code, r²SCAN single point, 2 runs (13 atoms): 5 s (30 k-points) and 23 s (120 k-points) on 4 vCPUs (AMD EPYC).", "Our DFT code, r²SCAN single point with band energies, 2 runs (13 atoms, 30 k-points): 6 s (bands at 46 k-points) and 10 s (bands at 78 k-points) on 16 vCPUs (AMD EPYC).", "Our DFT code, r²SCAN single point with band energies, 2 runs (13 atoms, 30 k-points): 13 s (bands at 10 k-points) and 14 s (bands at 30 k-points) on 4 vCPUs (AMD EPYC).", "Our DFT code, HSE06 single point with band energies (13 atoms, 48 k-points, bands at 6 k-points): 2.8 min on 16 vCPUs (AMD EPYC).", "Our DFT code, r²SCAN single point with band energies (13 atoms, 63 k-points, bands at 4 k-points): 12 s on 4 vCPUs (Intel Xeon).", "Our DFT code, r²SCAN DFPT Γ-point phonons, permittivity and Born charges with their ground state (13 atoms, 84 k-points, further k-points of its own for the field's response): 74 s on 16 vCPUs (AMD EPYC).", "pydefect, finite-size charge corrections, 23 runs: 2 to 4 s each on 4 vCPUs (Intel Xeon), summing to 60 s.", "Its runs, timed or not, include those on the perfect crystal, and any on an element, but not those behind its hull of competing phases."]}}